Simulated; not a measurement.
{"formula": "Nb0.5Cr0.5B2", "space_group": "P6/mmm", "property": "random alloy", "of": {"alloy": "Nb1-xCrxB2", "x": 0.5}, "method": {"name": "r²SCAN on a special quasirandom cell of 60 atoms, at 0 K and without the entropy of mixing", "program": "The DFT code, and icet 4.0 for the arrangement", "known_error": "We have no test on such alloys, and in our tests on eight alloys of two metals, the mixing energy missed the measured or fitted one by 17 meV per atom on average, and by 48 in Cu–Au."}, "notes": ["In our tests on metals, r²SCAN made strong magnets' moments 14% too large on average, and gave moments to many that have no magnetic order, which can also shift a mixing energy.", "The distances are means over each shared site's 12 nearest atoms.", "The formation energy is relative to antiferromagnetic bcc Cr, bcc Nb and α-rhombohedral B.", "Our list of phases has no other structure of this formula, so none was compared.", "r²SCAN puts the magnetic metals Cr, Fe and Co too low in energy beside many of their compounds, so one that has been made can seem unstable, most of all where that element is among its competing phases. In our tests, the formation energies of CoSb, Co₂P, Zr₂Co, HfCo₂, FeGe, FeSi and Cr₃Si lay about 0.1 to 0.2 eV per atom above measured ones, but those of Pt's alloys with Cr or Fe (CrPt₃, FePt, FePt₃ and Fe₃Pt) lay about as far below."], "values": {"mixing_energy_meV_per_atom": 22.2, "interaction_parameter_eV_per_shared_site": 0.266, "formation_energy_eV_per_atom": -0.53, "net_spin_moment_μB_per_atom": null, "mean_sizes_of_spin_moments_in_atomic_spheres_μB": {"Cr": 2.28, "Nb": 0.06}, "density_g_per_cm3": 5.99, "volume_Å3_per_atom": 8.69, "volume_above_vegards_law_percent": 2.1, "mean_nearest_neighbour_distances_Å": {"Nb–B": 2.41, "Cr–B": 2.38}}, "structure": {"cell": {"a": 3.038, "c": 3.26}, "sites": [[{"Nb": 0.5, "Cr": 0.5}, "1a", 0, 0, 0], ["B", "2d", "1/3", "2/3", 0.5]], "relaxed_in": "r²SCAN", "starting_structure": "one between the relaxed NbB2 and CrB2, both begun in the structure of NbB2, which is a calculated one from the Materials Project"}, "ground_state": {"method": "r²SCAN", "program": "dft", "energy_above_hull_meV_per_atom": 39}, "notes_on_the_results": {"notes": ["Among measured and predicted phases the hull is of Nb5B12 (R-3m), CrB2 (P6/mmm) and CrB (I4_1/amd), and lies 17 meV per atom below the end members in this structure, from which the mixing energy is taken.", "The mixing energy takes the end members on the cell's own k-points, and would be 22.2 meV per atom with them on their usual meshes. In our tests on small cells of metals, the k-points left errors of up to 4 meV per atom in the mixing energy.", "The cell's spins were started in the antiferromagnetic order that was found for CrB2. No other start was tried, so a lower state may exist, and a real alloy's spins may be disordered. The mixing energy is taken from each end member's own lowest state, which for NbB2 has no moments.", "The cell's net moment of 0.08 μB per atom doesn't count as a value, since it depends on how this one arrangement shares the atoms between the two directions of spin.", "The structure is the supercell's average, in NbB2's symmetry, and the atoms lie up to 0.09 Å from its sites. A learned potential took the relaxation's first steps, and DFT finished it."]}, "run_times": {"this_property": ["r²SCAN single point, 25 runs: from 2 s (3 atoms, 11×11×11 k-mesh, light settings) to 23 s (3 atoms, 3,600 k-points) on 4 vCPUs (AMD EPYC), summing to 3.0 min.", "r²SCAN single point, 2 runs (spin-polarised): 24 s (6 atoms, 1,800 k-points) and 4.3 min (60 atoms, 180 k-points) on 16 vCPUs (AMD EPYC).", "r²SCAN relaxation, 5 runs: from 4 s (3 atoms, 1,584 k-points, 6 steps) to 9 s (6 atoms, 882 k-points, spin-polarised, 7 steps) on 4 vCPUs (AMD EPYC), summing to 38 s.", "r²SCAN relaxation, 4 runs (spin-polarised): from 7 s (6 atoms, 792 k-points, 7 steps) to 5.6 min (60 atoms, 96 k-points, 6 steps) on 16 vCPUs (AMD EPYC), summing to 6.0 min.", "r²SCAN single point with band energies (3 atoms, 2,028 k-points, bands at 540 k-points): 6 s on 4 vCPUs (AMD EPYC).", "r²SCAN single point with band energies (6 atoms, 1,848 k-points, bands at 670 k-points, spin-polarised): 9 s on 16 vCPUs (AMD EPYC).", "The learned potential PET-OMat, first guess at the structure, which DFT may not use (3 atoms): 10 s on 4 vCPUs (AMD EPYC).", "The learned potential PET-OMat, relaxations of the shaken end members, with the choice of their supercell (60 atoms): 19 s on 4 vCPUs (AMD EPYC).", "icet and the learned potential PET-OMat, search for a special quasirandom structure, and its relaxation to start DFT from (60 atoms): 31 s on 4 vCPUs (AMD EPYC).", "Together these used 3.2 vCPU-hours.", "Its runs, timed or not, include those on its pure end members."]}}